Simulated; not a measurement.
{"formula": "Pr3Ni13B2", "space_group": "P6/mmm", "property": "magnetic ground state among collinear orders", "method": {"name": "r²SCAN", "program": "our DFT code", "known_error": "On metals of V to Ni other than oxides and halides in our tests, it told rightly whether a magnet has a net moment or is an antiferromagnet in 82 of 96, made strong magnets' net moments 14% too large on average, and gave moments to 13 of 22 that have no magnetic order. Its competing phases and elements may have used any of our builds. Put on one zero, their energies agreed within 0.13 meV per atom in nine of ten, but about one magnetic run in fifty ended in another state."}, "notes": ["The moments are spins alone, and a site's is that within a sphere whose radius is about 0.4 of its atom's shortest bond.", "A label such as Pr2 counts that element's sites, in the structure's order.", "Pr is calculated as trivalent, with its 4f electrons held in the core, so their moment and levels are left out. Its PAW file is pslibrary's, regenerated with an added f projector that was set by agreement with VASP.", "Plain r²SCAN's moments in the antiferromagnetic metals that we tested were about right where the measured ones are large, but 1 to 2 μB too high where those are about 2 μB or less. Plain r²SCAN also gives moments, small or large, to many metals that have no magnetic order."], "caution": "Some of these results are doubtful; see the notes after them.", "structure": {"cell": {"a": 5.02, "c": 10.836}, "sites": [["Pr", "1a", 0, 0, 0], ["Pr", "2e", 0, 0, 0.3276], ["Ni", "3g", 0.5, 0, 0.5], ["Ni", "4h", "1/3", "2/3", 0.3196], ["Ni", "6i", 0.5, 0, 0.1326], ["B", "2c", "1/3", "2/3", 0]], "relaxed_in": "r²SCAN", "starting_structure": "a calculated one from the Materials Project"}, "values": {"magnetic_order_without_4f_moments": "antiferromagnetic", "kind_of_order_is_decided_in_this_method": false, "net_moment_without_4f_moments_μB_per_formula_unit": 0.0, "site_moments_without_4f_moments_μB": {"Pr2": [0.05, -0.05], "Ni1": [0.49, -0.49], "Ni2": [0.3, -0.3], "Ni3": [0.11, -0.11]}, "list_of_orders": [{"order": "the ground state's order (spins opposed in none of the Ni1–Ni1 pairs at 2.51 Å and all of the Ni2–Ni2 pairs at 6.93 Å)", "energy_meV_per_magnetic_atom": -2.3}, {"order": "parallel spins", "energy_meV_per_magnetic_atom": 0}, {"order": "spins opposed in 1/3 of the Ni1–Ni1 pairs at 2.51 Å and all of the Ni2–Ni2 pairs at 6.93 Å (0.3 μB on only 5/7 of the Ni)", "energy_meV_per_magnetic_atom": 15.6}]}, "ground_state": {"method": "r²SCAN", "program": "our DFT code", "energy_above_hull_meV_per_atom": 3}, "notes_on_the_results": {"notes": ["By their coarse meshes of k-points, the list's energies can be several meV off.", "The magnetic order is undecided, since the lowest states are too close to rank with confidence. One of them has a net moment of 2.0 μB per formula unit, and the values are for another. Spins are parallel out to 6.64 Å, and opposed in all of the Ni2–Ni2 pairs at 6.93 Å and in none at 6.99 Å. The spins form (001) layers 2.0 to 6.9 Å apart, three up and three down. DFT often gives a metal weak moments, outside its 4f shells, that the real one lacks, so this one's may not be real. In the real crystal, ordered 4f spins can induce such weak moments, and set their order.", "This is the lowest state found from 23 collinear starts. The list's distances and energies, per magnetic atom, are from rougher runs with fewer k-points, on the structure relaxed from parallel spins. With the full k-points, and relaxed only where that promised a gain, this state lies 2.7 meV per magnetic atom below parallel spins. Relaxing this order promised next to no gain, so its structure is the one to which the parallel start relaxed. The list leaves out the state without moments, which lies at +21. The atoms that count as magnetic here are 54% of the Ni."]}}